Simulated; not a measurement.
{"formula": "Mg5Zr", "space_group": "P4/mmm", "property": "Bader charges", "method": {"name": "r²SCAN, with Bader's analysis of the density", "program": "our DFT code", "known_error": "In our tests on over 100 crystals, our DFT code's and VASP's mean charges of an element differed by 0.01 e in the median, and by about 0.3 e at most, in perchlorates, where our DFT code's match a calculation with all the electrons."}, "notes": ["Sites are numbered by element in the order of the structure's list, and are given only where an element's atoms differ by 0.05 e or more.", "A Bader charge is not an oxidation state: in a salt it's usually smaller, and in an alloy it also counts how the atoms share the space.", "Our own script averages the atoms' charges, and gives any maximum of the density on a bond between two like atoms of a non-metal or metalloid to those atoms.", "Electrons between the atoms, as in an electride, count as an atom's unless the density has a maximum there."], "values": {"mean_charges_e": {"Mg": 0.3, "Zr": -1.51}, "charges_of_unlike_sites_e": {"Mg1": -0.25, "Mg2": 0.99, "Mg3": -0.12}, "mean_basin_volumes_Å3": {"Mg": 18.9, "Zr": 39.4}}, "structure": {"cell": {"a": 3.223, "c": 12.884}, "sites": [["Mg", "1a", 0, 0, 0], ["Mg", "2g", 0, 0, 0.3315], ["Mg", "2h", 0.5, 0.5, 0.165], ["Zr", "1d", 0.5, 0.5, 0.5]], "relaxed_in": "r²SCAN", "starting_structure": "a calculated one from the Alexandria database"}, "ground_state": {"method": "r²SCAN", "program": "our DFT code", "energy_above_hull_meV_per_atom": 18, "magnetic_order": "none"}, "run_times": {"this_property": ["Our DFT code, r²SCAN single point with Bader charges (6 atoms, 676 k-points): 18 s on 4 vCPUs (AMD EPYC)."]}}